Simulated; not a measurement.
{"formula": "Sr2GeSe4", "space_group": "Ama2", "property": "point defect", "of": {"defect": "interstitial H"}, "method": {"name": "HSE06 supercell at one k-point, with the atoms held where r²SCAN+rVV10 left them after a search in PBEsol, and corrected for its size", "program": "VASP 6.6.1, with our DFT code for the band gap and the permittivities, and pydefect 0.10.1 for the correction", "known_error": "Hydrogen's levels were 0.09 eV from measured ones on average in eight semiconductors."}, "notes": ["Charges from +1 to −1 were calculated, in a supercell of 56 atoms whose images lie 12.7 Å apart. There, at one mean-value k-point, away from Γ, VASP relaxed eleven defect structures with PBEsol, and then, with r²SCAN+rVV10, the best at each charge that the defect held. A relaxation stops, often at its first step in the second functional, once it is predicted to gain under 4 meV more in the first or 8 meV in the second, and that gain is counted. One that runs out of steps may have up to 50 meV left. The size correction (after Kumagai and Oba) uses a static permittivity of 10.8 to 11.2 by axis.", "Only its likeliest places were calculated, so a lower one may have been missed. Only the nearest neighbours are listed, so longer bonds may be left out.", "The remaining notes are on the crystal's structure and ground state.", "The gap in r²SCAN+rVV10 is typically 20 to 30% too narrow, by our tests."], "caution": "Some of these results are doubtful; see the notes after them.", "structure": {"cell": {"a": 10.277, "b": 10.537, "c": 7.426}, "sites": [["Sr", "4a", 0, 0, 0], ["Sr", "4b", 0.25, 0.1921, 0.4456], ["Ge", "4b", 0.25, 0.2749, 0.9635], ["Se", "4b", 0.25, 0.0763, 0.8119], ["Se", "4b", 0.25, 0.4312, 0.7342], ["Se", "8c", 0.0605, 0.2828, 0.1435]], "relaxed_in": "r²SCAN+rVV10", "starting_structure": "a measured one from the Crystallography Open Database"}, "values": {"host_band_gap_eV": 2.7, "stable_charges": [1, -1], "transition_levels": [{"charges": "+1/-1", "above_valence_band_eV": 2.0, "below_conduction_band_eV": 0.7}]}, "ground_state": {"method": "r²SCAN+rVV10", "program": "our DFT code", "energy_above_hull_meV_per_atom": 0, "magnetic_order": "none"}, "notes_on_the_results": {"notes": ["VASP then ran HSE06 on four of the defect's structures and on the perfect cell, with the atoms held. Those are the states that were stable in r²SCAN or might become so, and the hybrid hasn't tested any other charge. The valence-band top is the perfect cell's highest level, moved by r²SCAN's step from its k-point to the true top, and the gap of 2.7 eV is HSE06's by our DFT code.", "As the Fermi level rises through the gap, the defect's charge goes from +1 to −1. (+1/−1) lies 2.00 eV above the valence-band top and 0.70 eV below the conduction-band bottom. It takes more than one electron at once (negative U), and there the charge 0 lies 0.31 eV higher.", "Counting from the valence-band top, the study from r²SCAN+rVV10's energies, in the same gap, has (+1/−1) at 1.92 eV.", "At a charge of +1, it has 1 Se at 1.47 Å. At a charge of −1, it has 1 Ge at 1.60 Å and 1 Sr at 2.39 Å.", "HSE06 often makes so wide a gap too narrow, by a few tenths of an eV or, in the widest, by over 2 eV, so levels may lie further from one edge or both than is given, and one just inside the true gap may be missed."]}, "run_times": {"this_property": ["Our DFT code, r²SCAN single point, 2 runs (14 atoms): 21 s (32 k-points) and 46 s (96 k-points) on 4 vCPUs (Intel Xeon Platinum 8488C).", "Our DFT code, r²SCAN single point with band energies (14 atoms, 32 k-points, bands at 54 k-points): 19 s on 16 vCPUs (AMD EPYC).", "Our DFT code, r²SCAN single point with band energies, 2 runs (14 atoms): 19 s (32 k-points, bands at 8 k-points) and 31 s (63 k-points, bands at 4 k-points) on 4 vCPUs (AMD EPYC).", "Our DFT code, HSE06 single point with band energies (14 atoms, 32 k-points, bands at 1 k-point): 2.8 min on 16 vCPUs (AMD EPYC).", "Our DFT code, r²SCAN DFPT Γ-point phonons, permittivity and Born charges with their ground state (14 atoms, 48 k-points, further k-points of its own for the field's response): 1.7 min on 16 vCPUs (AMD EPYC).", "pydefect, finite-size charge corrections, 17 runs: 1 to 3 s each on 4 vCPUs, summing to 36 s.", "Its runs, timed or not, include those on the perfect crystal, and the semilocal search for the defect's structures."]}}